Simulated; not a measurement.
{"formula": "LaCuSe2", "space_group": "P2_1/c", "property": "point defect", "of": {"defect": "Se vacancy", "site": ["Se", "4e", 0.4088, 0.1144, 0.7229]}, "method": {"name": "HSE06 supercell at one k-point, with the atoms held where r²SCAN left them after a search in PBEsol, and corrected for its size", "program": "VASP 6.6.1, with our DFT code for the band gap and the permittivities, our DFT code for the step to the valence-band top, and pydefect 0.10.1 for the correction", "known_error": "Seven anion vacancies' levels were 0.5 eV from measured ones on average. Any check of this hybrid's levels against measurement, here or in the notes, used r²SCAN's step from the supercell's highest filled level to the valence-band top. None was repeated with the hybrid's own step, which is used here. That step is calculated in our DFT code, and is taken to be the same in VASP."}, "notes": ["Only the nearest neighbours are listed, so longer bonds may be left out.", "The remaining notes are on the crystal's structure and ground state.", "r²SCAN puts Cu's and Ag's filled d levels too high, so such a compound's gap is typically 0.6 to 1.1 eV too narrow, and can close."], "caution": "Some of these results are doubtful; see the notes after them.", "structure": {"cell": {"a": 6.853, "b": 7.596, "c": 7.24, "beta": 97.26}, "sites": [["La", "4e", 0.191, 0.0503, 0.2999], ["Cu", "4e", 0.4314, 0.6571, 0.452], ["Se", "4e", 0.0901, 0.7249, 0.4985], ["Se", "4e", 0.4088, 0.1144, 0.7229]], "relaxed_in": "r²SCAN", "starting_structure": "a measured one from the Crystallography Open Database"}, "values": {"host_band_gap_eV": 1.72, "stable_charges": [2, 0], "further_charges_may_be_stable": true, "transition_levels": [{"charges": "+2/0", "above_valence_band_eV": 0.98, "below_conduction_band_eV": 0.74}]}, "ground_state": {"method": "r²SCAN", "program": "our DFT code", "energy_above_hull_meV_per_atom": 0, "magnetic_order": "none"}, "notes_on_the_results": {"notes": ["Charges from +2 to 0 were calculated, in a supercell of 48 atoms whose images lie 10.2 Å apart. There, at one mean-value k-point, away from Γ, VASP relaxed eight defect structures with PBEsol, and then, with r²SCAN, the best at each charge that the defect held. A relaxation stops, often at its first step in the second functional, once it is predicted to gain under 4 meV more in the first or 8 meV in the second, and that gain is counted. One that runs out of steps may have up to 50 meV left. The size correction (after Kumagai and Oba) uses a static permittivity of 17 to 21 by axis. Of two sites it is on the one that is lowest at a charge of +2, by 0.06 eV in PBEsol. Its other charges were started only there, and on another site its levels may differ.", "VASP then ran HSE06 on three of the defect's structures and on the perfect cell, with the atoms held. Those are the states that were stable in r²SCAN or might become so, and the hybrid hasn't tested any other charge. The valence-band top is the perfect cell's highest level, moved by HSE06's own step from its k-point to the true top, and the gap of 1.7 eV is HSE06's by our DFT code. The step from the perfect cell's highest filled level to the valence-band top is 0.34 eV, by two HSE06 runs in our DFT code on r²SCAN's structures: the perfect supercell at its one k-point, and the crystal's own cell on a k-mesh. Having only one k-point shifts that level, usually downwards through the exact exchange, and counting the step from it cancels that error.", "As the Fermi level rises through the gap, the defect's charge seems to go from +2 to 0. (+2/0) lies 0.98 eV above the valence-band top and 0.74 eV below the conduction-band bottom. It takes more than one electron at once, but there the charge +1 lies 0.08 eV higher, so near that a negative U isn't shown. No negative state was found to be stable in the gap.", "Counting from the valence-band top, the study from r²SCAN's energies, in the same gap, has (+2/0) at 0.93 eV.", "At a charge of +2, one Cu atom nearby moves 1.4 Å away from the site, and then has 4 Se at 2.38 to 2.51 Å and 1 Cu at 2.78 Å. At a charge of 0, its 3 nearest Cu (at first 2.48 to 2.64 Å away) move by up to 0.4 Å outwards and 0.4 Å inwards.", "Much of the conduction-band bottom lies on La, whose 4f levels r²SCAN misplaces, so the defect's levels are less sure than usual. No run was made at a negative charge, since the search stops where PBEsol shows no level of the defect's own for more electrons, so such a state isn't ruled out.", "The study in r²SCAN has these doubts, which the hybrid hasn't tested. A separate search, for the crystal's doping limits, found this defect lower, with a formation energy at the valence-band top of 4.51 eV at a charge of −1 and 6.07 eV at −2, though perhaps on another site. So a stable charge or a level may be missing or wrong here."]}, "run_times": {"this_property": ["Our DFT code, r²SCAN single point (16 atoms, 36 k-points): 19 s on 4 vCPUs (AMD EPYC).", "Our DFT code, HSE06 single point with band energies (16 atoms, 40 k-points, bands at 1 k-point): 4.7 min on 16 vCPUs (AMD EPYC).", "Our DFT code, r²SCAN single point with band energies (16 atoms, 60 k-points, bands at 4 k-points): 26 s on 4 vCPUs (AMD EPYC).", "Our DFT code, r²SCAN DFPT Γ-point phonons, permittivity and Born charges with their ground state (16 atoms, 60 k-points, further k-points of its own for the field's response): 4.2 min on 16 vCPUs (AMD EPYC).", "pydefect, finite-size charge corrections, 9 runs: 1 to 3 s each on 4 vCPUs, summing to 20 s.", "Our DFT code, HSE06 single point of the perfect supercell for the step to the valence-band top (48 atoms, 1 k-point): 42 s on 16 vCPUs (Intel Xeon).", "Our DFT code, HSE06 single point with band edges for the step to the valence-band top (16 atoms, 64 k-points): 80 s on 16 vCPUs (Intel Xeon).", "Its runs, timed or not, include those on the perfect crystal, and the semilocal search for the defect's structures."]}}